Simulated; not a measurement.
{"formula": "CaSO4", "space_group": "Cmcm", "property": "effective masses", "method": {"name": "r²SCAN without spin–orbit coupling or phonons, as the bare bands' conductivity masses, averaged over each edge's carriers at 300 K", "program": "The DFT code and BoltzTraP2 26.3.1"}, "notes": ["A carrier's mass is the harmonic mean over directions.", "The distance to the next band is the least at one k-point, among the states within 0.1 eV of the edge.", "Coordinates of k are in the reciprocal axes of the conventional cell.", "The remaining notes are on the crystal's structure and ground state.", "The gap in r²SCAN is typically 20 to 30% too narrow, by our tests."], "caution": "Some of these results are doubtful; see the notes after them.", "values": {"electron_mass_mₑ": 0.53, "electron_masses_by_direction_mₑ": {"along a": 0.49, "along c": 0.55, "along b": 0.57}, "electron_density_of_states_mass_mₑ": 0.53, "effective_density_of_conduction_states_at_300_K_per_cm3": 9.6e+18, "conduction_bottom_at": "Γ", "distance_to_the_next_conduction_band_eV": 1.08, "hole_mass_mₑ": 3.8, "hole_masses_by_direction_mₑ": {"along a": 2.0, "along b": 4.4, "along c": 13}, "hole_density_of_states_mass_mₑ": 5.7, "effective_density_of_valence_states_at_300_K_per_cm3": 3.4e+20, "valence_top_at": "zone-boundary point k = (1, 0, 0)", "distance_to_the_next_valence_band_eV": 0.0}, "structure": {"cell": {"a": 7.005, "b": 6.204, "c": 7.012}, "sites": [["Ca", "4c", 0, 0.1494, 0.25], ["S", "4c", 0, 0.6531, 0.25], ["O", "8f", 0, 0.2037, 0.5812], ["O", "8g", 0.1702, 0.5121, 0.25]], "relaxed_in": "r²SCAN", "starting_structure": "a measured one from the Crystallography Open Database"}, "ground_state": {"method": "r²SCAN", "program": "dft", "energy_above_hull_meV_per_atom": 0, "magnetic_order": "none"}, "notes_on_the_results": {"on_the_method": {"known_error": "We have no test on bands as narrow as its holes', whose masses depend strongly on the functional, and whose real carriers often hop as small polarons, while in our tests the electrons' masses of 12 semiconductors were 8% off HSE06's."}}, "run_times": {"this_property": ["r²SCAN single point with band energies, 2 runs (12 atoms, 72 k-points): 5 s (bands at 69 k-points) and 6 s (bands at 91 k-points) on 4 vCPUs (AMD EPYC).", "r²SCAN single point with band energies, 3 runs (12 atoms, 72 k-points): from 5 s (bands at 320 k-points) to 17 s (bands at 277 k-points) on 16 vCPUs, summing to 27 s.", "BoltzTraP2, band interpolation and Boltzmann transport (12 atoms, 5 bands, 397 irreducible k-points): 8 s on 4 vCPUs (Intel Xeon).", "Together these used 8.5 vCPU-minutes."]}}